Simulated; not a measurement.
{"formula": "TlGeF5", "space_group": "C2/c", "property": "Bader charges", "method": {"name": "r²SCAN, with Bader's analysis of the density", "program": "our DFT code", "known_error": "In our tests on over 100 crystals, our DFT code's and VASP's mean charges of an element differed by 0.01 e in the median, and by about 0.3 e at most, in perchlorates, where our DFT code's match a calculation with all the electrons."}, "notes": ["A Bader charge is not an oxidation state: in a salt it's usually smaller, and in an alloy it also counts how the atoms share the space.", "Our own script averages the atoms' charges, and gives any maximum of the density on a bond between two like atoms of a non-metal or metalloid to those atoms.", "The values leave out spin–orbit coupling.", "The remaining notes are on the crystal's structure and ground state.", "Without spin–orbit coupling, the gap in r²SCAN of a halide of Tl or Pb is typically about 10% too narrow.", "With spin–orbit coupling a gap in r²SCAN is usually too narrow, so it needn't be nearer the real one than the gap without."], "structure": {"cell": {"a": 7.711, "b": 7.693, "c": 7.398, "beta": 92.88}, "sites": [["Tl", "4e", 0, 0.4747, 0.25], ["Ge", "4a", 0, 0, 0], ["F", "4e", 0, 0.0655, 0.25], ["F", "8f", 0.0573, 0.2159, 0.5574], ["F", "8f", 0.2225, 0.0548, 0.9967]], "relaxed_in": "r²SCAN", "starting_structure": "a calculated one from the Alexandria database"}, "values": {"mean_charges_e": {"Tl": 0.94, "Ge": 2.8, "F": -0.75}, "mean_basin_volumes_Å3": {"Tl": 28.9, "Ge": 5.6, "F": 14.8}}, "ground_state": {"method": "r²SCAN", "program": "our DFT code", "energy_above_hull_meV_per_atom": 0, "magnetic_order": "none"}, "run_times": {"this_property": ["Our DFT code, r²SCAN single point with Bader charges (14 atoms, 192 k-points): 15 s on 16 vCPUs (Intel Xeon)."]}}